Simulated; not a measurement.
{"formula": "C12H8Cl2CoN4", "space_group": "Fdd2", "property": "Bader charges", "method": {"name": "r²SCAN+rVV10, with Bader's analysis of the density", "program": "our DFT code", "known_error": "In our tests on over 100 crystals, our DFT code's and VASP's mean charges of an element differed by 0.01 e in the median, and by about 0.3 e at most, in perchlorates, where our DFT code's match a calculation with all the electrons."}, "notes": ["Sites are numbered by element in the order of the structure's list, and are given only where an element's atoms differ by 0.05 e or more.", "A Bader charge is not an oxidation state: in a salt it's usually smaller, and in an alloy it also counts how the atoms share the space.", "Our own script averages the atoms' charges, and gives any maximum of the density on a bond between two like atoms of a non-metal or metalloid to those atoms.", "The remaining notes are on the crystal's structure and ground state.", "Without a U, the gap in r²SCAN+rVV10 of a compound with moments on an open d shell can be several times too narrow.", "r²SCAN+rVV10 can choose the wrong magnetic order, or give one to a crystal that really has none."], "caution": "The crystal's structure or ground state is in some doubt; see the notes after the results.", "values": {"mean_charges_e": {"Co": 1.27, "C": 0.36, "N": -1.3, "H": 0.12, "Cl": -0.67}, "charges_of_unlike_sites_e": {"C1": 0.59, "C2": 0.08, "C3": 0.94, "C4": 0.01, "C5": 0.52, "C6": 0.0, "N1": -1.33, "N2": -1.26, "H1": 0.11, "H2": 0.16, "H3": 0.14, "H4": 0.08}, "mean_basin_volumes_Å3": {"Co": 9.9, "C": 10.3, "N": 17.4, "H": 5.9, "Cl": 28.6}}, "structure": {"cell": {"a": 25.915, "b": 26.931, "c": 3.555}, "sites": [["Co", "8a", 0, 0, 0], ["C", "16b", 0.0022, 0.1111, 0.0371], ["C", "16b", 0.0149, 0.3409, 0.6165], ["C", "16b", 0.0226, 0.1974, 0.1484], ["C", "16b", 0.0676, 0.3323, 0.6734], ["C", "16b", 0.0806, 0.4194, 0.5667], ["C", "16b", 0.1004, 0.3727, 0.6439], ["N", "16b", 0.0299, 0.4274, 0.518], ["N", "16b", 0.0545, 0.2272, 0.1787], ["H", "16b", 0.0427, 0.1031, 0.9917], ["H", "16b", 0.0818, 0.2955, 0.7385], ["H", "16b", 0.1053, 0.4517, 0.5454], ["H", "16b", 0.1085, 0.1177, 0.4353], ["Cl", "16b", 0.0599, 0.0244, 0.5095]], "relaxed_in": "r²SCAN+rVV10", "starting_structure": "a measured one from the Crystallography Open Database"}, "ground_state": {"method": "r²SCAN+rVV10", "program": "our DFT code", "energy_above_hull_meV_per_atom": 281, "magnetic_order": "ferromagnetic", "kind_of_order_is_decided_in_this_method": false}, "notes_on_the_results": {"notes": ["The remaining notes are on the crystal's structure and ground state.", "The crystal's relaxation began in space group Cc with 54 atoms in the primitive cell, and ended within 0.03 Å of the higher symmetry of space group Fdd2.", "The magnetic order is undecided, since the lowest states are too close to rank with confidence."]}, "run_times": {"this_property": ["Our DFT code, r²SCAN+rVV10 single point with Bader charges (54 atoms, 120 k-points, spin-polarised): 3.6 min on 16 vCPUs (AMD EPYC)."]}}